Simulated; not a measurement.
{"subject": "Diffusion of one N adatom on monolayer h-BN", "series": ["Adatoms on monolayer h-BN, in which the adatom changes", "N adatoms on free-standing monolayers, in which the monolayer changes"], "substrate": "The cell has B₂₅N₂₅ and one adatom, in 12.50 × 12.50 Å at 60°, and is 15.5 Å high. The sheet is free-standing, with no atom held, and its unstrained r²SCAN+rVV10 lattice constant is 2.499 Å. The clean slab was relaxed in each semilocal method, also from one random shake, which found nothing lower by over 0.02 eV.", "method": {"r²SCAN+rVV10": "Plane-wave PAW in the DFT code, with a cutoff of 510 eV (the middle of a smooth one), 2 × 2 k-points centred on Γ, Gaussian smearing of 0.01 eV extrapolated to zero, and a dipole correction. Spin is collinear, with a free moment. Each site and saddle is converged to 0.03 eV/Å on DFT's own forces, and each saddle's DFT curvature along its path is negative or nearly zero, unless a doubt says otherwise. Forces had an SCF tolerance of 1e-6 eV an atom, which is looser than the default. Each energy had the default, and the program's search for lower electronic states.", "rev-vdW-DF2": "Converged in the same way at its own lattice constant (+0.4%), with a cutoff of 510 eV. r²SCAN+rVV10's points didn't give its barriers, so it had a search of its own, from those paths.", "PBEsol": "Converged in the same way at its own lattice constant (+0.2%), with a cutoff of 510 eV. r²SCAN+rVV10's points didn't give its barriers, so it had a search of its own, from those paths.", "HSE06+D3(BJ)": "Single points on r²SCAN+rVV10's structures, at 510 eV, with the search for lower electronic states. D3 has its published weights, under which its coefficients can jump along a path, so the barriers are HSE06's without it. Only each route's highest saddle was repeated.", "search": "The learned potential PET-MAD-S v1.6.0 and then PET-OMat-S v1.0.0, corrected to this case's 64 r²SCAN+rVV10 points, proposed the structures. From 6 unlike places it found 3 sites and traced 5 paths between sites. Exchange with the surface's atoms isn't covered. Every energy here is DFT's, but which sites a saddle joins, and the stability of each point in other directions, rest on that corrected potential.", "left_out": "The energies have no zero-point or thermal part, and no spin–orbit coupling. The cell is neutral, and the surface has no defects but those named."}, "known_errors": ["Against 87 measured barriers on flat faces, mostly of metals, r²SCAN+rVV10's median error is 26% (0.08 eV), more often too high than too low, which misses our mark of 20%. Between cases that share an adatom or a substrate and differ by over 0.1 eV, it has the right order in 169 of 186 pairs, with a mean error of 47% of the mean difference. The measurements have errors too, and those of different laboratories sometimes differ severalfold. Only 9 of them aren't on metals (Ge(001), Si(001), TiO2(110), graphene), and there the median error is 31% (0.09 eV), or 26% in PBEsol.", "Against 26 measured adsorption energies of metal atoms, nearly all on metals, r²SCAN+rVV10's median error is 26% (0.53 eV; always guessing the measured median gives 15%), and it binds too strongly in 21. That misses our mark of 10%.", "A harder search from other starts, begun on another potential, was made for 10 random cases of this sort. It changed 1 of 8 barriers by over 0.03 eV (+0.03 eV), and 1 more had a value in only one of the searches. Rearranged structures are only met by chance, and it met one over 0.1 eV below the usual search's lowest in none of those cases. In one its lowest site was 0.4 eV (15%) higher.", "In 5 random cases on sheets, a wider cell changed barriers by a mean of 0.01 eV (2% of their mean size) and at most 0.02 eV, and adsorption energies by a mean of 0.03 eV (1% of their mean size) and at most 0.08 eV. In 1 case the larger cell gave no barrier."], "meanings": "An adsorption energy is from the clean slab and the free atom, and is negative where the atom binds. A barrier for hopping is the highest saddle on the lowest route that was found from the adatom's lowest site to a copy of it, less that site's energy. A structure counts as rearranged, and not as a site, if an atom of the slab has left its place, or if the adatom lies over 2 Å below where it would touch the slab from above (by covalent radii).", "doubts": ["Some of these results are doubtful; see the notes after them."], "energies_eV": {"adsorption energy": {"r²SCAN+rVV10": -0.2, "rev-vdW-DF2": -0.532, "PBEsol": -0.855, "HSE06+D3(BJ)": -0.232}}, "not_found": ["r²SCAN+rVV10 has no barrier for hopping in the easiest direction, as it didn't converge on a saddle at the top of the path.", "rev-vdW-DF2 has no barrier for hopping in the easiest direction, as it didn't converge on a saddle at the top of the path.", "The barrier for hopping in the easiest direction isn't given in PBEsol, as PBEsol's lowest route runs below the site from which it starts, by 4.28 eV on the corrected potential (though DFT converged no well as deep), so the atom may be trapped on the way. That route's top lies 0.82 eV above the site."], "agreement_between_methods": ["The adsorption energy spans 0.655 eV among these 4 methods, or 144% of their mean size.", "They agree on the sign of each energy that more than one of them gives."], "sites_and_saddles_in_r²SCAN+rVV10": {"lowest site": {"place": "a bond's middle", "nearest_neighbours_A": "1 B at 1.51, 1 N at 1.53", "height_over_the_clean_slab's_outermost_atom_A": 1.7, "most_displaced_atom_of_the_slab": "B, by 0.51 Å", "adatom's_Bader_charge_e": -0.66, "adatom's_Hirshfeld_moment_muB": 0.79, "cell's_moment_muB": 1.0, "highest_filled_and_lowest_empty_level_at_the_sampled_k_points_from_the_vacuum_eV": {"r²SCAN+rVV10": [-5.8, -3.7], "HSE06+D3(BJ)": [-6.45, -3.28]}, "atoms_around_the_adatom_A": "N 0.00 0.00 0.00; B 0.79 -0.46 -1.20; N -0.57 0.33 -1.38; B -0.53 1.80 -1.57; B -1.82 -0.44 -1.57; N 0.74 -1.89 -1.53; N 2.01 0.31 -1.53; N 0.73 2.47 -1.58; N -1.77 -1.86 -1.59; B -0.50 -2.59 -1.60; B 1.99 1.73 -1.60; N -1.77 2.47 -1.73; N -3.03 0.30 -1.73; B 1.98 -2.59 -1.66; B 3.24 -0.42 -1.66; B -3.02 1.75 -1.76; N 3.24 -1.87 -1.67"}, "other site 1": {"energy_over_the_lowest_site_eV": 0.112, "place": "the site above B", "nearest_neighbours_A": "1 B at 2.94", "height_over_the_clean_slab's_outermost_atom_A": 2.92, "most_displaced_atom_of_the_slab": "N, by 0.02 Å", "adatom's_Bader_charge_e": -0.01, "adatom's_Hirshfeld_moment_muB": 2.92, "cell's_moment_muB": 3.0, "highest_filled_and_lowest_empty_level_at_the_sampled_k_points_from_the_vacuum_eV": {"r²SCAN+rVV10": [-6.25, -3.22]}, "atoms_around_the_adatom_A": "N 0.00 0.00 0.00; B -0.01 -0.03 -2.94; N 1.24 0.69 -2.94; N -1.26 0.69 -2.94; N -0.01 -1.47 -2.94; B 1.24 2.14 -2.93; B -1.26 2.14 -2.93; B 2.49 -0.03 -2.93; B -2.51 -0.03 -2.93; B 1.24 -2.19 -2.93; B -1.26 -2.19 -2.93; N -0.01 2.86 -2.92; N 2.49 -1.47 -2.92; N -2.51 -1.47 -2.92"}}, "in_the_other_searches": {"rev-vdW-DF2": {"lowest site": {"place": "a bond's middle", "nearest_neighbours_A": "1 B at 1.51, 1 N at 1.54", "size_of_the_adatom's_moment_muB": 0.77}}, "PBEsol": {"lowest site": {"place": "a bond's middle", "nearest_neighbours_A": "1 B at 1.51, 1 N at 1.52", "size_of_the_adatom's_moment_muB": 0.75}, "saddle of the easiest hop": {"place": "0.3 Å from the site above B", "nearest_neighbours_A": "1 B at 2.79", "size_of_the_adatom's_moment_muB": 2.87}}}, "clean_surface": {"band_edges_on_a_Γ_centred_3x3_mesh_from_the_vacuum_eV": {"r²SCAN+rVV10": [-6.04, -0.84], "HSE06+D3(BJ)": [-6.57, -0.9]}, "the_same_at_the_k_points_of_the_adatom's_runs,_which_can_miss_the_edges": {"r²SCAN+rVV10": [-6.23, -0.84], "HSE06+D3(BJ)": [-6.77, -0.9]}}, "free_atom": {"moment_muB": {"r²SCAN+rVV10": 3.0, "rev-vdW-DF2": 3.0, "PBEsol": 3.0, "HSE06+D3(BJ)": 3.0}}, "notes_on_the_results": {"doubts": ["In PBEsol the spin differs between a site and its saddle. The barrier assumes that it changes freely, and a crossing of the two states elsewhere on the path could lie higher."]}, "run_times": ["r²SCAN+rVV10 scan of a sheet's lattice constant in the DFT code (2 atoms): 7 s on 8 vCPUs (AMD EPYC).", "r²SCAN+rVV10 relaxation of a clean slab (50 atoms): 38 s on 16 vCPUs (AMD EPYC).", "search for sites and paths on the learned potential PET-MAD-S v1.6.0 (51 atoms): 68 s on 8 vCPUs (Intel Xeon).", "r²SCAN+rVV10 single points that steer the search in the DFT code, 7 runs (51 atoms): 25 to 149 s each on 16 vCPUs (AMD EPYC, AMD EPYC 9755).", "search for sites and paths on the learned potential PET-OMat-S v1.0.0, corrected to the DFT points so far, 32 runs (51 atoms): 72 to 726 s each on 8 vCPUs (AMD EPYC, Intel Xeon).", "r²SCAN+rVV10 points that settle a minimum, and its search for lower states, in the DFT code, 2 runs (51 atoms): 88 to 300 s each on 16 vCPUs (AMD EPYC).", "r²SCAN+rVV10 points that settle a saddle, and its search for lower states, in the DFT code, 6 runs (51 atoms): 91 to 434 s each on 16 vCPUs (AMD EPYC, Intel Xeon).", "r²SCAN+rVV10 single point of a clean slab, with the search for lower states, in the DFT code (50 atoms): 35 s on 16 vCPUs (AMD EPYC).", "r²SCAN+rVV10 states of a free atom in the DFT code (1 atoms): 41 s on 8 vCPUs (AMD EPYC).", "r²SCAN+rVV10 single point of a clean slab, for its band edges, in the DFT code (50 atoms): 6 s on one H200.", "rev-vdW-DF2 scan of a sheet's lattice constant in the DFT code (2 atoms): 8 s on 8 vCPUs (AMD EPYC).", "rev-vdW-DF2 relaxation of a clean slab, 2 runs (50 atoms): 7 to 60 s each on 16 vCPUs (AMD EPYC).", "rev-vdW-DF2 single point of a clean slab, with the search for lower states, in the DFT code (50 atoms): 23 s on 16 vCPUs (AMD EPYC).", "rev-vdW-DF2 states of a free atom in the DFT code (1 atoms): 34 s on 8 vCPUs (AMD EPYC).", "rev-vdW-DF2 points that settle a minimum, and its search for lower states, in the DFT code, 4 runs (51 atoms): 73 to 170 s each on 16 vCPUs (AMD EPYC, Intel Xeon).", "rev-vdW-DF2 single points that steer the search in the DFT code, 9 runs (51 atoms): 21 to 88 s each on 16 vCPUs (AMD EPYC, AMD EPYC 9755, Intel Xeon 6975P-C).", "rev-vdW-DF2 points that settle a saddle, and its search for lower states, in the DFT code, 11 runs (51 atoms): 68 to 1,340 s each on 16 vCPUs (AMD EPYC, Intel Xeon).", "rev-vdW-DF2 points that settle a saddle, and its search for lower states, in the DFT code, 2 runs (51 atoms): 30 to 48 s each on one H100.", "PBEsol scan of a sheet's lattice constant in the DFT code (2 atoms): 7 s on 8 vCPUs (AMD EPYC).", "PBEsol relaxation of a clean slab, 2 runs (50 atoms): 7 to 28 s each on 16 vCPUs (AMD EPYC).", "PBEsol single point of a clean slab, with the search for lower states, in the DFT code (50 atoms): 20 s on 16 vCPUs (AMD EPYC).", "PBEsol states of a free atom in the DFT code (1 atoms): 15 s on 8 vCPUs (AMD EPYC).", "PBEsol points that settle a minimum, and its search for lower states, in the DFT code, 2 runs (51 atoms): 44 to 123 s each on 16 vCPUs (AMD EPYC, Intel Xeon).", "PBEsol single points that steer the search in the DFT code, 7 runs (51 atoms): 22 to 56 s each on 16 vCPUs (AMD EPYC, AMD EPYC 9755, Intel Xeon 6975P-C).", "PBEsol points that settle a saddle, and its search for lower states, in the DFT code, 5 runs (51 atoms): 91 to 147 s each on 16 vCPUs (AMD EPYC, Intel Xeon).", "PBEsol points that settle a saddle, and its search for lower states, in the DFT code, 4 runs (51 atoms): 41 to 78 s each on one H100.", "PBEsol points that settle a minimum, and its search for lower states, in the DFT code (51 atoms): 24 s on one H100.", "HSE06+D3(BJ) single point of a clean slab, with the search for lower states, in the DFT code (50 atoms): 27 s on one H200.", "HSE06+D3(BJ) states of a free atom in the DFT code (1 atoms): 25 s on 8 vCPUs (AMD EPYC).", "HSE06+D3(BJ) single point of a clean slab, for its band edges, in the DFT code (50 atoms): 14 s on one H200.", "HSE06+D3(BJ) single points, with the search for lower states, in the DFT code (51 atoms): 178 s on 32 vCPUs (AMD EPYC 9755).", "r²SCAN+rVV10 points that settle a minimum, and its search for lower states, in the DFT code (51 atoms): 24 s on one H100."]}